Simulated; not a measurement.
{"formula": "Li2CaHfF8", "space_group": "I-4", "property": "elastic stiffness", "method": {"name": "r²SCAN, from the stresses under strains of about 1% with the atoms relaxed, at 0 K", "program": "dft", "known_error": "In our tests of r²SCAN on semiconductors and insulators without moments, the bulk modulus was typically 6% from the measured one (167 crystals), and the shear modulus 4%, mostly too high (57)."}, "notes": ["The constants are the independent ones, in Voigt's notation, with x along a and y in the plane of a and b.", "The first three moduli are a polycrystal's, as Hill's means of Reuss's and Voigt's bounds, and they give the sound speeds and the Debye temperature. The hydrostatic bulk modulus is a single crystal's, in the limit of zero pressure. The minimum conductivity is Cahill's estimate of what vibrations alone would carry in the same solid fully disordered, at high temperature, and isn't the crystal's.", "An elastically stable crystal can still have unstable vibrations.", "The values leave out spin–orbit coupling.", "The remaining notes are on the crystal's structure and ground state.", "The gap of a halide in r²SCAN is typically 25 to 35% too narrow, by our tests."], "values": {"bulk_modulus_GPa": 83.0, "shear_modulus_GPa": 32.7, "young_modulus_GPa": 86.6, "poisson_ratio": 0.33, "elastically_stable": true, "elastic_constants_GPa": {"C11": 128, "C12": 53.0, "C13": 59.3, "C33": 152, "C44": 37.4, "C66": 21.8, "C16": 11.8}, "density_g_per_cm3": 4.7, "hydrostatic_bulk_modulus_GPa": 82.6, "bulk_modulus_bounds_GPa": [82.6, 83.5], "shear_modulus_bounds_GPa": [30.2, 35.1], "universal_anisotropy_index": 0.81, "bulk_over_shear_modulus": 2.54, "young_moduli_along_x_y_z_GPa": [84.9, 84.9, 113], "linear_compressibilities_along_x_y_z_per_TPa": [4.54, 4.54, 3.03], "longitudinal_sound_speed_km_per_s": 5.19, "transverse_sound_speed_km_per_s": 2.64, "mean_sound_speed_km_per_s": 2.95, "debye_temperature_K": 392, "minimum_lattice_thermal_conductivity_W_per_m_K": 1.2}, "structure": {"cell": {"a": 5.089, "c": 10.495}, "sites": [["Li", "2a", 0, 0, 0], ["Li", "2c", 0, 0.5, 0.25], ["Ca", "2b", 0, 0, 0.5], ["Hf", "2d", 0, 0.5, 0.75], ["F", "8g", 0.1468, 0.2874, 0.9112], ["F", "8g", 0.1843, 0.7856, 0.3203]], "relaxed_in": "r²SCAN", "starting_structure": "a measured one from the Crystallography Open Database"}, "ground_state": {"method": "r²SCAN", "program": "dft", "energy_above_hull_meV_per_atom": 0, "magnetic_order": "none"}, "run_times": {"this_property": ["r²SCAN relaxation in a fixed cell for the elastic constants, 4 runs (12 atoms, 128 k-points, 5 steps): 17 to 21 s each on 16 vCPUs (AMD EPYC), summing to 75 s.", "r²SCAN relaxation in a fixed cell for the elastic constants (12 atoms, 128 k-points, 2 steps): 15 s on 4 vCPUs (AMD EPYC).", "Together these used 21 vCPU-minutes."]}}